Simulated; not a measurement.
{"formula": "BaCoNbO5", "space_group": "C2/c", "property": "lattice thermal conductivity", "of": {"temperature_K": 300}, "method": {"name": "harmonic phonons by finite displacements in r²SCAN+U", "program": "Our DFT code for the forces and phonopy 4.13 for the interpolation, with our own scripts for the force constants and sums", "known_error": "In our tests of r²SCAN, 11 of 136 crystals with a measured structure had an imaginary mode, and in 7 crystals whose lowest mode was at 20i to 73i cm⁻¹, VASP's lay within 9 cm⁻¹ of it."}, "notes": ["Wavevectors q are in the reciprocal axes of the conventional cell. After ≡ comes the shortest equivalent one.", "The remaining notes are on the crystal's structure and ground state.", "In our tests on oxides, the gap in r²SCAN with a U missed measured ones by 0.5 eV on average, and was about as often too wide as too narrow.", "r²SCAN+U can choose the wrong magnetic order, or give one to a crystal that really has none."], "values": {"conductivity_W_per_m_K": null}, "structure": {"cell": {"a": 6.88, "b": 9.598, "c": 7.525, "beta": 111.66}, "sites": [["Ba", "4e", 0, 0.3306, 0.25], ["Co", "4e", 0, 0.6842, 0.25], ["Nb", "4a", 0, 0, 0], ["O", "4e", 0, 0.0559, 0.25], ["O", "8f", 0.0824, 0.1935, 0.5966], ["O", "8f", 0.1987, 0.4377, 0.9127]], "relaxed_in": "r²SCAN+U (U = 2.3 eV on Co)", "starting_structure": "a calculated one from the Alexandria database"}, "ground_state": {"method": "r²SCAN+U", "program": "our DFT code", "energy_above_hull_meV_per_atom": 96, "magnetic_order": "antiferromagnetic"}, "notes_on_the_results": {"notes": ["No conductivity was calculated, since the Boltzmann equation needs every phonon to be real.", "There are imaginary modes at 5 of the 6 wavevectors that were calculated. The lowest calculated mode is 157i cm⁻¹ at the zone-boundary point q = (1, 0, 0) ≡ (0, 1, 0). It has 39% of its kinetic energy on O, 32% on Co and 29% on Nb, and moves the atoms mostly along a. O moves furthest. So the crystal would distort at 0 K, unless zero-point motion prevents it. Heat can make such a structure stable, which harmonic phonons can't show."]}, "run_times": {"this_property": ["Our DFT code, r²SCAN+U single point, 122 runs (spin-polarised): from 39 s (32 atoms, 64 k-points) to 6.9 min (64 atoms, 32 k-points) on 16 vCPUs, summing to 5.3 h.", "Our DFT code, PBEsol+U single point, 2 runs (32 atoms, 24 k-points, spin-polarised): 37 to 50 s each on 4 vCPUs (Intel Xeon).", "Our DFT code, PBEsol+U single point (32 atoms, 90 k-points, spin-polarised): 48 s on 16 vCPUs (Intel Xeon).", "Our DFT code, PBEsol+U search for the lowest filling of the orbitals (32 atoms, 6 k-points, spin-polarised, light settings): 68 s on 4 vCPUs (AMD EPYC).", "Our DFT code, PBEsol+U relaxation (32 atoms, 24 k-points, spin-polarised, 6 steps): 44 s on 16 vCPUs (Intel Xeon).", "Our DFT code, PBEsol+U single point with band energies, 3 runs (32 atoms, 90 k-points, spin-polarised): from 47 s (bands at 34 k-points) to 1.9 min (bands at 65 k-points) on 16 vCPUs (Intel Xeon), summing to 3.8 min.", "Our DFT code, PBEsol+U DFPT permittivity and Born charges with their ground state (32 atoms, 48 k-points, further k-points of its own for the field's response, spin-polarised): 7.4 min on 16 vCPUs (Intel Xeon).", "phonopy, phonon spectrum and thermal properties from given force constants (16 atoms): 6 s on 4 vCPUs (AMD EPYC).", "phonopy, phonon density of states from given force constants (16 atoms): 3 s on 4 vCPUs (AMD EPYC).", "Together these used 88 vCPU-hours."]}}